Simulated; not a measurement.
{"property": "migration barrier of a dopant or an impurity", "host": "W", "host_structure": "bcc", "guest": "B", "defect": "interstitial B", "definition": "The highest point of the lowest path that was found on which the guest can travel without end in at least one direction, counted from the defect's lowest form (a form is a relaxed local minimum). As for diffusion in equilibrium, the path needn't pass through that form, though a guest that starts there has to get out of it first. The guest may take a host atom's site while that atom stays beside it (within 3.3 Å for the lowest form, unless the path has a lower one, and about 4.7 Å on the way). It leaves out the energy to form the defect, and any trapping at others.", "method": "Plane-wave PAW DFT in our DFT code, on the host's r²SCAN lattice, with the supercell fixed and all atoms free. Forms were relaxed from many starts and joined by climbing-image elastic bands, in r²SCAN at 420 eV, in 128 sites with 2×2×2 k-points. In all it took 11 relaxations and 10 bands in r²SCAN. r²SCAN's barrier is from single points on the deciding structures, at 520 eV with 4×4×4 k-points. It has no spin polarisation. There is no zero-point, thermal, spin–orbit or added dispersion term.", "known_errors": "r²SCAN missed 13 measured barriers of H, C, N and O in elemental metals by 0.18 eV on average (at worst 0.60 too high). No compound was checked. The search can miss a lower form or path. A second one, with other random starts and twice the effort, moved 3 of 97 barriers by over 0.1 eV. VASP, on the same structures, came within 0.02 eV of 18 r²SCAN barriers of closed-shell defects in hosts with a gap, on average, and 0.11 at worst.", "migration_barrier_eV": {"r2SCAN": 1.74}, "r2SCAN_barrier_is_for_travel": "in all three dimensions", "directions": {"about": "These are r²SCAN's as relaxed, and those by extent count from form A. Directions and planes are in the conventional cell, and stand for their equivalents, which together may span more dimensions than one path does. All but the lowest had a lighter search, and so are upper bounds.", "r2SCAN_barriers_by_extent_of_travel_eV": {"in all three dimensions": 1.67}}, "path": {"about": "Structures and energies here are r²SCAN's as relaxed, before the final single points, and energies count from form A. A letter stands for all of a form's copies by symmetry, and a hop may be taken either way. Up to five of the lowest forms are listed, with those on the path. Other atoms than those named may lie well off their sites.", "forms": {"A": {"r2SCAN_energy_eV": 0.0, "is": "B between the sites. Nearest to the guest are 2 W at 1.97 Å and 4 W at 2.21 Å."}}, "hops": [{"hop": 1, "between": ["A", "A"], "largest_moves": "B by 1.6 Å", "r2SCAN_energies_along_it_eV": [0.0, 0.69, 1.67, 1.21, 0.38, 0.0], "is_the_highest": true}], "a_sequence_of_hops_that_repeats": [1], "at_the_highest_saddle": "Nearest to the guest are 4 W at 2.03 Å."}, "r2SCAN_as_relaxed_by_sites_in_the_supercell_eV": {"128": 1.67}, "structures": {"about": "The cells are the host's r²SCAN ones. The atoms are those within 4.5 Å of the guest, in Å from it, as r²SCAN relaxed them. The saddle needn't lie beside the lowest form.", "space_group": "Im-3m (229)", "conventional_cell_ang": [[3.169, 0.0, 0.0], [0.0, 3.169, 0.0], [0.0, 0.0, 3.169]], "supercell_ang": [[0.0, 12.676, 0.0], [12.676, 0.0, 0.0], [0.0, 0.0, -12.676]], "lowest_form": ["B 0.00 0.00 0.00", "W 0.00 1.97 0.00", "W 0.00 -1.97 0.00", "W -1.56 0.00 1.56", "W 1.56 0.00 1.56", "W -1.56 0.00 -1.56", "W 1.56 0.00 -1.56", "W 0.00 1.60 3.17", "W -3.17 1.60 0.00", "W 0.00 -1.61 3.17", "W -3.17 -1.61 0.00", "W 3.17 1.60 0.00", "W 0.00 1.60 -3.17", "W 3.17 -1.61 0.00", "W 0.00 -1.61 -3.17", "W -1.62 3.22 1.62", "W 1.62 3.22 1.62", "W -1.62 -3.22 1.62", "W -1.62 3.22 -1.62", "W 1.62 -3.22 1.62", "W 1.62 3.22 -1.62", "W -1.62 -3.22 -1.62", "W 1.62 -3.22 -1.62"], "highest_saddle": ["B 0.00 0.00 0.00", "W -1.86 0.00 0.81", "W 0.00 1.86 -0.81", "W 1.86 0.00 0.81", "W 0.00 -1.86 -0.81", "W -1.56 0.00 -2.32", "W 0.00 1.56 2.32", "W 0.00 -1.56 2.32", "W 1.56 0.00 -2.32", "W -3.20 1.62 -0.81", "W -1.62 3.20 0.81", "W -3.20 -1.62 -0.81", "W -1.62 -3.20 0.81", "W 1.62 3.20 0.81", "W 3.20 1.62 -0.81", "W 1.62 -3.20 0.81", "W 3.20 -1.62 -0.81", "W -1.59 0.00 3.94", "W 0.00 1.59 -3.94", "W 0.00 -1.59 -3.94", "W 1.59 0.00 3.94", "W -3.21 1.62 2.41", "W -3.21 -1.62 2.41", "W -1.62 3.21 -2.41", "W -1.62 -3.21 -2.41", "W 1.62 3.21 -2.41", "W 3.21 1.62 2.41", "W 3.21 -1.62 2.41", "W 1.62 -3.21 -2.41"]}, "warnings_in_any_run_including_those_set_aside": {"cutoff_below_recommended": "The cutoff of 420 eV is below the recommended 500 eV.", "neb_electronic_states": "The barrier may be based on energies from two different electronic states."}, "run_times": ["a stretch of the search, which is many r²SCAN relaxations and elastic bands, in our DFT code, 2 runs (129 atoms): 1,565 to 6,442 s each on 32 vCPUs (AMD EPYC).", "r²SCAN single point, at the higher cutoff and on the finer mesh, in our DFT code, 2 runs (129 atoms): 354 to 382 s each on 16 vCPUs (AMD EPYC).", "r²SCAN single point, at the higher cutoff and on the finer mesh, in our DFT code, 2 runs (129 atoms): 431 to 446 s each on 32 vCPUs (AMD EPYC)."]}